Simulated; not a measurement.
{"formula": "VMoAs4", "space_group": "Cm", "property": "magnetic ordering temperature, exchange couplings and magnons", "method": {"name": "r²SCAN linear response, with a classical Monte Carlo", "program": "The DFT code and UppASD 6.0.2"}, "notes": ["The spins are turned slightly, with all the electrons free to relax, and the energy is mapped on E = −Σ J e·e over pairs of unit vectors, so a positive J favours parallel spins.", "The Curie–Weiss temperature is much rougher than an ordering temperature, and can have the wrong sign where couplings compete.", "A coupling's neighbours are the number of such pairs that an atom of its first site has, on average.", "The remaining notes are on the crystal's structure and ground state.", "r²SCAN can give a metal moments that are too large, or that the real one lacks, and can choose the wrong order."], "caution": "Some of these results are doubtful; see the notes after them.", "structure": {"cell": {"a": 9.09, "b": 3.31, "c": 7.597, "beta": 119.64}, "sites": [["V", "2a", 0, 0, 0], ["Mo", "2a", 0.3126, 0, 0.3984], ["As", "2a", 0.013, 0, 0.6724], ["As", "2a", 0.3045, 0, 0.7371], ["As", "2a", 0.5581, 0, 0.2992], ["As", "2a", 0.7515, 0, 0.0933]], "relaxed_in": "r²SCAN", "starting_structure": "a calculated one from the Open Quantum Materials Database"}, "values": {"curie_temperature_K": 93, "mean_field_temperature_K": 131, "curie_weiss_temperature_K": 131, "model_keeps_the_order": true, "magnon_bandwidth_meV": 149, "spin_wave_stiffness_meV_Å2": 357, "exchange_stiffness_pJ_per_m": 1.0, "mean_spins_with_what_they_induce_μB": {"V": 0.72}, "chief_couplings": [{"pair": "V–V", "distance_Å": 3.31, "neighbours": 2, "J_meV": 9.8}, {"pair": "V–V", "distance_Å": 6.62, "neighbours": 2, "J_meV": 1.2}, {"pair": "V–V", "distance_Å": 6.73, "neighbours": 4, "J_meV": 0.22}, {"pair": "V–V", "distance_Å": 6.85, "neighbours": 4, "J_meV": 0.8}, {"pair": "V–V", "distance_Å": 8.29, "neighbours": 4, "J_meV": 1.1}, {"pair": "V–V", "distance_Å": 8.29, "neighbours": 4, "J_meV": 0.6}, {"pair": "V–V", "distance_Å": 8.49, "neighbours": 2, "J_meV": 0.47}]}, "ground_state": {"method": "r²SCAN", "program": "dft", "energy_above_hull_meV_per_atom": 0, "magnetic_order": "ferromagnetic"}, "notes_on_the_results": {"notes": ["In this calculation it is a metal. The moment on Mo (0.19 μB) counts as induced, and not as a spin. Induced moments are by Hirshfeld's partitioning.", "All of one atom's couplings add up to: V +33.9 meV. The model fades them out between 12 and 24 Å, and each sum is of the faded ones, though the chief couplings are given whole.", "In the model this order is stable against every small turn, so no spiral, canting or other order lies lower.", "Moments this small change their size as they turn, which the model leaves out, so the temperatures may be wrong by a factor of two or more.", "The magnons are from linear spin-wave theory without anisotropy. Their stiffness is the geometric mean of three principal values that run from 96 to 750 meV Å². The higher magnons would be broadened by the electrons' spin flips. The model holds these small moments at a fixed size, so its magnons may be far off.", "The response is on a k-mesh of 1,080 points, with a smearing of 0.1 eV.", "A metal's distant couplings converge slowly. In our test on 142 metals of up to 16 atoms, by the force theorem, a k-mesh 1.5 times as fine, with the couplings faded out by 36 Å, changed the mean-field temperature by a median 1%. It changed those stiffnesses and magnon speeds that we would give as values by a median 3%, and one in ten by over 14%, and it reversed the order's stability against small turns in 9 of the metals."]}, "run_times": {"this_property": ["r²SCAN single point (6 atoms, 160 k-points, spin-polarised, light settings): 14 s on 4 vCPUs (AMD EPYC).", "r²SCAN single point with exchange couplings (6 atoms, 1,080 k-points, spin-polarised): 28 min on 8 vCPUs (Intel Xeon).", "UppASD, classical Heisenberg Monte Carlo temperature scan with the model's ground state and spin waves (1 spin and 298 couplings per cell, supercells of some thousands of spins): 5.0 min on 2 vCPUs (AMD EPYC).", "Together these used 3.9 vCPU-hours."]}}